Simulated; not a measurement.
{"molecule": "HfCl4(AsH3)", "what": "The cross section and rate for the ionisation of (arsine)tetrachlorohafnium by electrons, with its polarisability, in the gas", "formula": "H3AsCl4Hf", "ligands": {"AsH3": "arsine"}, "about": "Each species is calculated as one molecule in vacuum, in its lowest form found. Molecules are chosen to fill series, and some have never been made.", "series": ["The ions of MCl4(AsH3), in the gas", "The ions of Hf(AsH3)X4, in the gas", "The ions of HfCl4L (L neutral), in the gas"], "method": {"structure": "The lowest form found of the neutral, a singlet, from starts that the learned potential OrbMol-v2 proposed. It was relaxed in ωB97X-D3(BJ), in PySCF.", "cross_section": "The binary-encounter-Bethe (BEB) model of Kim and Rudd (Phys. Rev. A 50, 3954), a formula with no fitted constant, on the binding and kinetic energies of Hartree–Fock orbitals from PySCF 2.15.1. Those are in def2-TZVP. The level with the largest share (94%) of the orbital that ωB97X-D3(BJ)'s ion lacks is moved to ωB97M-V's vertical ionisation energy, as is any that lies above that, and the others keep Hartree–Fock's energies, which are often too deep. The rates depend strongly on those levels, so they're rougher than the peak. It's the total over all the ions that a collision gives, but leaves out excitation followed by autoionisation. Orbitals of like energies are listed together. Atoms beyond Ne have that basis uncontracted, and SBKJC core potentials, after Huo and Kim (Chem. Phys. Lett. 319, 576). Ionisation from those cores is left out.", "on_G₀W₀'s_levels": "The same sum, on ωB97X-D3(BJ)'s orbitals in that basis, with their binding energies from PySCF's G₀W₀ (density-fitted, by analytic continuation), and with no level moved. Each estimates a band of the photoelectron spectrum, without spin–orbit coupling, though beyond about 20 eV a real band often breaks up into satellites. Levels that DFT puts deeper than 40 eV only keep DFT's energies, and are marked so. A level's make-up is Löwdin's, in the free atoms' orbitals.", "dipole_and_polarisability": "ωB97M-V without its VV10 term, in PySCF, with all electrons in x2c-TZVPPall and diffuse functions. The polarisability is the electronic part alone, from the dipole in small static fields."}, "checks_against_measurements": ["On 1 measured peak cross section of a transition metal's compound, BEB on Hartree–Fock's levels is off by 0.30 Å² (2.0%), but that is too few to judge. BEB on G₀W₀'s levels is off by 9.7%.", "The rates, and the cross sections away from the peak, aren't checked.", "On 23 measured first photoelectron bands of transition metals' compounds (mostly closed shells), G₀W₀ is off by a mean of 0.25 eV (2.6%) and at most 0.7 eV, which passes the limit of 5% that was set beforehand. Their deeper levels aren't checked.", "On 16 measured polarisabilities (of hydrides, halides, three metallocenes and OsO4), ωB97M-V is off by a mean of 0.31 Å³ (3.6%), which passes the limit of 6% that was set beforehand, as do its trends. It had no case like this one, so this counts as unchecked."], "vertical_ionisation_energy_eV": {"ωB97M-V": 10.45, "PBE0-D3(BJ)": 10.12, "r²SCAN-D4": 9.9, "B2GP-PLYP-D3(BJ)": 10.36, "CCSD(T)": 10.54}, "Hartree–Fock_orbitals_[binding_eV,kinetic_eV,electrons]": [[11.3, 20.9, 2, "moved to the ionisation energy"], [12.3, 23.8, 4], [12.7, 23.2, 2], [13.3, 22.2, 4], [13.7, 21.6, 6], [14.2, 24.5, 6], [15.2, 21.0, 2], [15.3, 15.1, 4], [24.5, 10.0, 2], [29.2, 16.0, 6], [29.7, 14.4, 2], [47.2, 43.1, 6], [83.9, 33.2, 2]], "BEB_cross_section_Å²": {"12 eV": 0.234, "15 eV": 2.08, "20 eV": 7.41, "30 eV": 14.1, "50 eV": 19.2, "70 eV": 20.1, "100 eV": 19.2, "200 eV": 14.9, "500 eV": 8.53, "1000 eV": 5.12}, "its_peak": {"eV": 70, "Å²": 20.1}, "BEB_rate_coefficient_for_Maxwellian_electrons_m³_per_s": {"kT = 2 eV": {"value": 3e-16, "with_the_methods'_highest_and_lowest_ionisation_energies": [3e-16, 3.5e-16]}, "kT = 3 eV": {"value": 3.2e-15, "with_the_methods'_highest_and_lowest_ionisation_energies": [3.1e-15, 3.4e-15]}, "kT = 5 eV": {"value": 2.4e-14, "with_the_methods'_highest_and_lowest_ionisation_energies": [2.4e-14, 2.5e-14]}, "kT = 10 eV": {"value": 1.4e-13, "with_the_methods'_highest_and_lowest_ionisation_energies": [1.4e-13, 1.4e-13]}}, "on_G₀W₀'s_levels": {"G₀W₀_levels_[binding_eV,kinetic_eV,electrons,make-up]": [[10.7, 21.6, 2, "52% Cl 3p, 32% As 4p"], [11.5, 24.1, 4, "98% Cl 3p"], [11.8, 23.6, 2, "100% Cl 3p"], [12.4, 22.6, 4, "94% Cl 3p"], [12.7, 22.1, 6, "79% Cl 3p"], [13.1, 25.5, 4, "81% Cl 3p"], [13.2, 22.7, 2, "61% Cl 3p"], [14.1, 20.5, 2, "67% Cl 3p"], [14.5, 15.1, 4, "45% H 1s, 44% As 4p"], [22.0, 10.1, 2, "61% As 4s, 33% H 1s"], [24.4, 16.0, 6, "91% Cl 3s"], [24.8, 14.5, 2, "84% Cl 3s"], [42.9, 43.1, 6, "98% Hf 5p", "DFT's"], [75.2, 33.7, 2, "98% Hf 5s", "DFT's"]], "BEB_cross_section_Å²": {"12 eV": 0.311, "15 eV": 3.39, "20 eV": 9.38, "30 eV": 16.9, "50 eV": 22.2, "70 eV": 22.9, "100 eV": 21.7, "200 eV": 16.5, "500 eV": 9.4, "1000 eV": 5.62}, "its_peak": {"eV": 66, "Å²": 22.9}, "BEB_rate_coefficient_for_Maxwellian_electrons_m³_per_s": {"kT = 2 eV": 4.4e-16, "kT = 3 eV": 4.3e-15, "kT = 5 eV": 3.1e-14, "kT = 10 eV": 1.7e-13}, "agreement": "Its first level, at 10.68 eV, is 2% above ωB97M-V's vertical ionisation energy. Its peak is 14% above that on Hartree–Fock's levels, and its rate at kT = 3 eV is 37% above theirs."}, "in_ωB97M-V": {"dipole_moment_D": 4.23, "mean_polarisability_Å³": 19.2}, "atoms_in_ωB97X-D3(BJ)_Å": "Hf 0.000 0.000 0.000; Cl -1.110 -1.448 1.477; Cl -1.186 1.896 -0.716; Cl -0.041 -1.274 -1.957; Cl 2.316 0.240 0.298; As 0.049 1.581 2.393; H 0.725 1.036 3.618; H 0.711 2.929 2.357; H -1.252 1.991 3.022", "run_times": ["ωB97X-D3(BJ) relaxations of a neutral species, with its vibrations, and its single points in four functionals and with spin–orbit coupling, and its ions at that structure, its Hartree–Fock orbitals and its dipole in small fields, in PySCF (9 atoms): 944 s on 8 vCPUs (AMD EPYC).", "ωB97X-D3(BJ) single points of a neutral and its cation, with the neutral's Hartree–Fock orbitals and G0W0 levels, in PySCF (9 atoms): 255 s on 8 vCPUs (Intel Xeon)."]}